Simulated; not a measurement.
{"material": "amorphous Ga₅₈Sn₄₂ oxide", "family": "amorphous oxide semiconductors", "design": {"base": "Ga", "second": "Sn", "second_percent": 42, "third": null, "third_percent": 0, "fourth": null, "fourth_percent": 0}, "nominal_atomic_percent": {"Ga": 21.4, "O": 63.1, "Sn": 15.5}, "method": "One cell of this glass, which learned potentials quenched from the melt and DFT then relaxed. One cell's values scatter about the glass's. Springs kept the hot anions from pairing. So fast a quench leaves more disorder than a real glass has, and the composition may really crystallise or unmix. VASP then calculated the cells in r²SCAN+rVV10 at one k-point, without spin. A cell counts as relaxed if no force is over 0.15 eV/Å. A learned potential proposes how the ions follow a strain or a field, and directions in which it slides are pinned. That can leave one cell's modulus a fifth too high. The moduli are Voigt's averages, an upper bound. Neighbours are counted within 1.32 times the cation's usual distance to its three nearest anions, and their means are over the cations. The mean bond length averages each kind of bond's median. The formation energy is from the elements' crystals and molecules, whose runs had their own cutoff and k-meshes, with no correction. The electrons' responses are plain r²SCAN's. ε∞ is from our DFT code, by perturbation theory on a 3×3×3 mesh, with the cells as VASP had relaxed them. The ions' part of κ is VASP's, with Born charges from a finite field at one k-point. The spectrum is VASP's, of independent electrons on a 3×3×3 mesh, with the empty bands raised by HSE06's shift. Tauc's line is fitted where α is 30,000 to 200,000 per cm, and no gap is given where it ends well below the cells' lowest transitions. The index is at 633 nm, from our DFT code's ε∞, with that spectrum's dispersion.", "check_against_measurements": {"summary": "Against measurements on dense films and bulk glasses of oxides and oxynitrides, this method's mean error, and its root-mean-square error in a change, were: density 1% low and 5% (45 cases); Young's modulus 18% low and 21% (29 cases); index 1% high and 3% (34 cases); dielectric constant κ 3% low and 37% (76 cases); Tauc gap 13% low and 23% (31 cases, and 1 with no value). Over amorphous materials of all sorts, they were 1% high and 2% for 50 bond lengths, and 1% high and 13% for 53 coordination numbers. No formation energy or thermal conductivity was compared. Those cases had ε∞ from VASP's finite field at one k-point, so the index and κ with our DFT code's ε∞ haven't been compared with measurements.", "properties": {"density": {"bar": "met", "least_change_taken_as_resolved": "12%"}, "Young's modulus": {"bar": "missed, with an error in a change of 21% (23% among films), against a bar of 11% and 64% for predicting no change", "least_change_taken_as_resolved": "26%"}, "refractive index": {"bar": "missed, with an error in a change of 4.1% among films, against a bar of 3.5% and 19% for predicting no change", "least_change_taken_as_resolved": "7%"}, "dielectric constant κ": {"bar": "missed, with an error in a change of 37% (45% among films), against a bar of 15% and 90% for predicting no change", "least_change_taken_as_resolved": "57%"}, "mean bond length": {"bar": "missed, with an error in a change of 2.7% among films, against a bar of 2% and 22% for predicting no change", "least_change_taken_as_resolved": "4%"}, "mean coordination number": {"bar": "missed, with an error in a change of 13% (15% among films), against a bar of 10% and 69% for predicting no change", "least_change_taken_as_resolved": "17%"}}}, "atoms_in_the_cell": {"Ga": 22, "O": 65, "Sn": 16}, "density_g_per_cm3": 6.021, "youngs_modulus_gpa": 144.008, "mean_coordination": 5.237, "mean_bond_length_angstrom": 1.987, "formation_energy_ev_per_atom": -1.886, "static_dielectric_constant": 12.77, "refractive_index": 2.044, "bulk_modulus_gpa": 120.78, "shear_modulus_gpa": 55.333, "electronic_dielectric_constant": 4.016, "hse06_gap_between_levels_at_gamma_ev": 2.789, "failures": [], "structure_from_the_learned_potential": {"cubic_cell_side_angstrom": 10.728, "positions_angstrom": {"Ga": [[9.206, 8.204, 0.509], [3.427, 1.796, 10.023], [0.22, 2.179, 0.129], [4.375, 8.931, 10.289], [7.085, 1.225, 6.605], [3.59, 4.284, 1.942], [6.879, 0.494, 3.259], [6.597, 5.901, 7.075], [9.229, 6.795, 8.186], [2.685, 7.434, 7.102], [10.485, 8.025, 3.283], [6.156, 3.433, 4.849], [4.416, 1.028, 4.984], [10.031, 5.838, 5.659], [9.034, 2.699, 8.365], [6.573, 6.653, 10.204], [10.266, 1.825, 5.995], [6.546, 8.633, 2.1], [4.367, 10.487, 1.797], [10.065, 10.366, 8.888], [8.056, 3.06, 1.852], [5.833, 3.277, 10.703]], "O": [[4.035, 5.374, 3.423], [6.134, 5.283, 5.291], [2.695, 0.286, 5.354], [10.694, 0.541, 1.305], [2.185, 3.639, 2.992], [10.028, 3.218, 1.502], [0.348, 5.605, 1.609], [8.712, 4.283, 9.212], [7.375, 6.783, 8.619], [0.067, 0.181, 6.991], [6.646, 1.59, 4.755], [1.654, 8.711, 6.192], [2.561, 8.386, 0.062], [4.369, 2.914, 1.059], [8.141, 4.957, 1.199], [1.147, 10.099, 9.256], [0.094, 5.916, 7.394], [9.664, 8.671, 7.865], [3.325, 6.316, 5.762], [7.345, 7.819, 0.618], [4.963, 0.545, 3.299], [5.79, 7.551, 6.432], [7.55, 9.536, 3.316], [6.344, 0.024, 1.234], [0.111, 2.994, 7.37], [8.438, 6.013, 6.602], [1.917, 1.592, 0.28], [5.671, 5.093, 10.698], [8.609, 2.379, 6.557], [3.024, 1.377, 8.131], [1.612, 7.506, 3.254], [3.101, 3.731, 9.23], [9.949, 1.475, 9.502], [2.565, 10.223, 2.38], [4.282, 2.927, 4.838], [3.625, 8.983, 7.833], [5.177, 2.175, 9.367], [0.899, 5.042, 4.846], [6.14, 2.954, 6.76], [5.194, 0.416, 6.593], [0.25, 8.571, 1.176], [0.33, 9.73, 3.835], [7.661, 1.18, 8.489], [9.315, 4.987, 4.038], [9.788, 6.846, 10.039], [6.932, 3.911, 3.137], [6.327, 7.034, 3.15], [9.08, 7.351, 2.348], [8.854, 9.834, 10.28], [4.214, 8.689, 4.38], [2.37, 6.237, 8.505], [5.89, 9.724, 9.275], [4.902, 7.306, 9.643], [7.492, 9.957, 6.565], [2.677, 3.775, 6.706], [5.109, 5.029, 7.976], [4.817, 8.69, 1.446], [9.863, 7.683, 5.035], [8.364, 1.429, 2.617], [9.251, 0.363, 4.981], [7.373, 2.382, 0.282], [0.621, 3.975, 10.013], [3.044, 5.629, 0.736], [3.73, 10.7, 0.001], [0.072, 2.306, 4.2]], "Sn": [[3.941, 5.57, 9.589], [1.603, 10.212, 0.552], [7.831, 5.803, 3.003], [2.338, 9.288, 4.22], [4.384, 3.06, 7.634], [2.137, 10.468, 7.357], [10.112, 0.673, 3.183], [7.177, 0.355, 10.201], [9.785, 4.97, 0.036], [5.671, 9.327, 7.302], [1.296, 4.398, 8.114], [4.942, 6.861, 4.632], [1.738, 7.061, 1.279], [9.389, 9.396, 6.023], [0.246, 4.13, 3.142], [2.862, 4.481, 4.849]]}}, "structure_relaxed_by_dft": {"cubic_cell_side_angstrom": 10.725, "positions_angstrom": {"Ga": [[9.205, 8.203, 0.508], [3.431, 1.805, 10.041], [0.214, 2.181, 0.136], [4.368, 8.925, 10.274], [7.087, 1.227, 6.6], [3.602, 4.281, 1.941], [6.874, 0.497, 3.255], [6.599, 5.887, 7.083], [9.235, 6.79, 8.177], [2.668, 7.428, 7.111], [10.48, 8.017, 3.276], [6.163, 3.433, 4.851], [4.402, 1.031, 4.988], [10.036, 5.826, 5.655], [9.037, 2.715, 8.347], [6.578, 6.643, 10.205], [10.26, 1.834, 5.983], [6.546, 8.638, 2.094], [4.356, 10.486, 1.795], [10.053, 10.374, 8.874], [8.056, 3.065, 1.846], [5.848, 3.268, 10.696]], "O": [[4.034, 5.387, 3.423], [6.134, 5.285, 5.289], [2.682, 0.286, 5.366], [10.677, 0.534, 1.307], [2.192, 3.636, 2.992], [10.024, 3.227, 1.5], [0.361, 5.603, 1.614], [8.71, 4.301, 9.205], [7.375, 6.8, 8.613], [0.063, 0.189, 6.995], [6.648, 1.59, 4.753], [1.641, 8.71, 6.199], [2.551, 8.383, 0.054], [4.371, 2.893, 1.054], [8.129, 4.97, 1.186], [1.141, 10.096, 9.257], [0.116, 5.926, 7.39], [9.652, 8.67, 7.857], [3.326, 6.315, 5.767], [7.342, 7.832, 0.607], [4.953, 0.535, 3.309], [5.787, 7.548, 6.433], [7.575, 9.537, 3.312], [6.337, 0.024, 1.236], [0.117, 3.005, 7.358], [8.439, 5.974, 6.599], [1.912, 1.593, 0.297], [5.666, 5.086, 10.714], [8.6, 2.412, 6.532], [3.017, 1.377, 8.14], [1.622, 7.5, 3.262], [3.106, 3.722, 9.243], [9.952, 1.487, 9.491], [2.552, 10.214, 2.385], [4.278, 2.933, 4.836], [3.62, 8.986, 7.844], [5.192, 2.158, 9.362], [0.906, 5.039, 4.843], [6.138, 2.953, 6.764], [5.187, 0.413, 6.597], [0.25, 8.571, 1.19], [0.324, 9.726, 3.847], [7.682, 1.161, 8.469], [9.313, 4.98, 4.022], [9.803, 6.849, 10.035], [6.917, 3.913, 3.126], [6.324, 7.045, 3.159], [9.07, 7.339, 2.344], [8.852, 9.839, 10.28], [4.209, 8.691, 4.388], [2.373, 6.232, 8.519], [5.893, 9.725, 9.277], [4.906, 7.299, 9.624], [7.484, 9.949, 6.553], [2.683, 3.78, 6.71], [5.114, 5.01, 7.985], [4.807, 8.681, 1.44], [9.849, 7.673, 5.031], [8.362, 1.433, 2.616], [9.241, 0.368, 4.982], [7.393, 2.368, 0.265], [0.622, 3.979, 10.009], [3.046, 5.627, 0.736], [3.725, 10.698, 10.721], [0.079, 2.302, 4.181]], "Sn": [[3.945, 5.563, 9.59], [1.594, 10.211, 0.555], [7.82, 5.802, 3.001], [2.332, 9.287, 4.228], [4.382, 3.04, 7.637], [2.13, 10.468, 7.368], [10.099, 0.665, 3.184], [7.179, 0.355, 10.191], [9.785, 4.976, 0.037], [5.673, 9.322, 7.308], [1.302, 4.399, 8.116], [4.944, 6.866, 4.637], [1.744, 7.063, 1.284], [9.38, 9.39, 6.013], [0.254, 4.127, 3.137], [2.867, 4.483, 4.852]]}}, "run_times": ["r²SCAN response to a field in our DFT code, 4 runs (103 atoms): 26 to 30 s each on one H100."]}